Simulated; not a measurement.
{"formula": "Sr2LaSnO", "space_group": "P4/mmm", "property": "relaxed structure and formation energy", "method": {"name": "r²SCAN+rVV10", "program": "dft"}, "notes": ["A learned potential took the relaxation's first steps, and DFT finished it. No distortion of lower symmetry was looked for, except any that an order of spins or orbitals brings, so the crystal may be unstable against one.", "The values with spin–orbit coupling rest on a further run, with no atom moved. All the others leave it out.", "The hull is built from a list of measured and predicted phases of these elements, in the same method. Most of those were relaxed by a learned potential and then loosely by DFT, which in a few left the potential's cell as it was.", "The states at the Fermi level are averaged over about 0.1 eV.", "Our list of phases has no other structure of this formula, so none was compared."], "values": {"formation_energy_eV_per_atom": -1.661, "energy_above_hull_meV_per_atom": 76, "cohesive_energy_eV_per_atom": 4.55, "band_gap_eV": 0.0, "states_at_fermi_level_per_eV_per_atom": 0.47, "unenhanced_sommerfeld_coefficient_mJ_per_K2_per_mol_of_atoms": 1.1, "density_g_per_cm3": 5.68, "volume_Å3_per_atom": 26.22, "magnetic_order": "none", "formation_energy_with_spin_orbit_eV_per_atom": -1.662, "band_gap_with_spin_orbit_eV": 0.0, "states_at_fermi_level_with_spin_orbit_per_eV_per_atom": 0.46, "dimensions_of_bonding": 3, "is_polar": false, "nearest_neighbours_Å": {"La–O": 2.53, "Sr–O": 2.54, "Sr–Sn": 3.59}, "neighbours": {"Sr": "2 O at 2.54 Å (180° apart), 4 La at 3.59 Å, 4 Sn at 3.59 Å and 4 Sr at 3.60 Å", "La": "2 O at 2.53 Å (180° apart), 8 Sr at 3.59 Å and 4 Sn at 3.60 Å", "Sn": "8 Sr at 3.59 Å and 4 La at 3.60 Å [cuboctahedron]", "O": "2 La at 2.53 Å and 4 Sr at 2.54 Å [OLa₂Sr₄ octahedron]"}, "lowest_mixture_of_other_formulas": [{"formula": "Sr3SnO", "space_group": "Pm-3m", "share_of_atoms": 0.667, "formation_energy_eV_per_atom": -1.744, "structure_is_from": "the Materials Project"}, {"formula": "La3SnO", "space_group": "Pm-3m", "share_of_atoms": 0.333, "formation_energy_eV_per_atom": -1.724, "structure_is_from": "Alexandria"}], "energy_above_that_mixture_meV_per_atom": 76}, "structure": {"cell": {"a": 5.087, "c": 5.068}, "sites": [["Sr", "2e", 0, 0.5, 0.5], ["La", "1a", 0, 0, 0], ["Sn", "1c", 0.5, 0.5, 0], ["O", "1b", 0, 0, 0.5]], "relaxed_in": "r²SCAN+rVV10", "before_relaxation": {"source": "a calculated one from the Alexandria database", "space_group": "P4/mmm", "cell": {"a": 5.149, "c": 5.089}, "sites": [["Sr", "2e", 0, 0.5, 0.5], ["La", "1a", 0, 0, 0], ["Sn", "1c", 0.5, 0.5, 0], ["O", "1b", 0, 0, 0.5]]}}, "notes_on_the_results": {"notes": ["The formation energy is relative to fcc Sr (ferromagnetic in r²SCAN+rVV10, unlike the real metal; the moments lower that metal by about 8 meV per Sr atom), double hcp La, grey Sn and O₂ molecules.", "No lower state came from starting with parallel or opposed spins."], "on_the_method": {"known_error": "On compounds with a large volume per atom in our tests, it missed measured formation enthalpies by 0.06 eV per atom and volumes by 1.7% on average. Its competing phases and elements may have used any of our builds. Put on one zero, their energies agreed within 0.13 meV per atom in nine of ten, but about one magnetic run in fifty ended in another state."}}, "run_times": {"relaxation_and_ground_state": ["The learned potential PET-MAD, first guess at the structure, which DFT may not use (5 atoms): 15 s on 4 vCPUs (AMD EPYC).", "r²SCAN+rVV10 single point, 9 runs: from 7 s (5 atoms, 256 k-points, light settings) to 17 s (5 atoms, 5×5×5 k-mesh, spin-polarised) on 4 vCPUs (Intel Xeon), summing to 1.9 min.", "r²SCAN+rVV10 single point (10 atoms, 128 k-points, spin-polarised, light settings): 4 s on 16 vCPUs (AMD EPYC).", "r²SCAN+rVV10 relaxation (5 atoms, 288 k-points, 5 steps): 21 s on 4 vCPUs (Intel Xeon).", "r²SCAN+rVV10 single point with band energies (5 atoms, 320 k-points, bands at 168 k-points): 29 s on 4 vCPUs (Intel Xeon).", "r²SCAN+rVV10 single point with density of states (5 atoms, 128 k-points, 1,024-point k-mesh for the density of states): 21 s on 4 vCPUs (Intel Xeon).", "r²SCAN+rVV10+SOC single point with density of states (5 atoms, 128 k-points, 1,024-point k-mesh for the density of states): 7 s on 16 vCPUs (AMD EPYC).", "Together these used 16 vCPU-minutes."]}}